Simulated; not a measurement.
{"formula": "Fr2KV3F12", "space_group": "R-3", "property": "refractive index and optical absorption", "method": {"name": "r²SCAN+U by independent particles, moved to HSE06's gap, without excitons, local fields, phonons or spin–orbit coupling", "program": "dft", "known_error": "We have no test on magnets, and in our tests on 54 other crystals with direct gaps over 1.2 eV, it missed the refractive index measured below the gap by 3% on average."}, "notes": ["In a magnet one shift for all transitions is crude, and those within an ion's own shell, which colour many such crystals, are missing.", "The onsets share the error of HSE06's gap. In our tests on 44 magnetic insulators of 3d metals, HSE06 missed the measured gap, mostly an edge of absorption, by 0.7 eV on average, and was usually too wide.", "Coordinates of k are in the reciprocal axes of the conventional cell.", "The remaining notes are on the crystal's structure and ground state.", "Nearly all the compounds of Fr from which the hull is built are copies of like elements' compounds, so a missing competing phase is likelier than usual.", "In our tests on five chlorides and bromides, the gap in r²SCAN with a U was up to 1.5 eV too narrow. We have tested no fluoride, whose gap may be several eV too narrow.", "r²SCAN+U can choose the wrong magnetic order, or give one to a crystal that really has none.", "With a U, an order of the d orbitals can distort a crystal far more than it really does."], "caution": "Some of these results are doubtful; see the notes after them.", "values": {"refractive_index_at_long_wavelengths": 1.54, "electronic_permittivity": 2.36, "refractive_index_at_589_nm": 1.56, "refractive_index_at_589_nm_by_polarisation": {"across c": 1.55, "along c": 1.58}, "birefringence_at_long_wavelengths": 0.038, "birefringence_at_589_nm": 0.031, "abbe_number": 29, "onset_of_direct_absorption_at_1_per_μm_eV": 3.33, "onset_above_band_gap_eV": 0.0, "onset_of_direct_absorption_at_10_per_μm_eV": 3.34, "direct_absorption_at_589_nm_per_μm": 0, "efficiency_of_an_ideal_solar_cell_0.5_μm_thick_by_direct_absorption_percent": 0.9}, "structure": {"cell": {"a": 7.539, "c": 18.967}, "sites": [["Fr", "6c", 0, 0, 0.3852], ["K", "3a", 0, 0, 0], ["V", "9d", 0.5, 0, 0.5], ["F", "18f", 0.02, 0.5084, 0.401], ["F", "18f", 0.0789, 0.5443, 0.8266]], "relaxed_in": "r²SCAN+U (U = 1 eV on V)", "starting_structure": "a guess, made by putting other elements into another crystal's structure, with its cell estimated from like compounds, by learned potentials and a fit to DFT's volumes"}, "ground_state": {"method": "r²SCAN+U", "program": "dft", "energy_above_hull_meV_per_atom": 0, "magnetic_order": "ferromagnetic", "kind_of_order_is_decided_in_this_method": false}, "notes_on_the_results": {"notes": ["Every transition is moved up by 1.53 eV, which makes the least direct gap 3.33 eV, as in HSE06. That is also its band gap.", "The transition across r²SCAN+U's least direct gap, at the zone-boundary point k = (0, 0, 1.5), is forbidden or nearly so: its Kane energy 2|p|²/m is under 0.01 eV. No transition at that point up to 3.0 eV higher has a mean Kane energy of 1 eV. But absorption is strong just above that gap, so the transition across the least direct gap doesn't describe the edge.", "Some polarisation reaches 1 per μm at 3.33 eV, but from 3.49 to 4.95 eV none does, and only at 6.82 eV do they all. By axis, it is first reached at 3.33 eV across c and 6.82 eV along c. In between, the strongest absorption falls back to 0.00 per μm, at 4.27 eV.", "Up to 10 eV, the mean ε₂, smoothed by 0.1 eV, has peaks of 0.17 at 5.5 eV, 1.2 at 7.1 eV and 1.1 at 8.4 eV.", "A weaker band lies below the main absorption, and the onset at 1 per μm may be either's.", "The remaining notes are on the crystal's structure and ground state.", "The crystal's structure is within 0.1 Å of space group R-3m.", "The crystal's relaxation began in space group R-3m with 18 atoms in the primitive cell, and didn't keep that symmetry.", "The magnetic order is undecided, since the lowest states are too close to rank with confidence."]}, "run_times": {"this_property": ["HSE06 single point with band energies (18 atoms, 3×3×3 k-mesh, bands at 4 k-points, spin-polarised): 48 s on 32 vCPUs (Intel Xeon).", "r²SCAN+U single point with independent-particle optics, 2 runs (18 atoms, 256 k-points, spin-polarised): 60 s (1 k-point for the optics, 43 empty bands) and 25 min (78 empty bands, k·p interpolation between the k-points) on 16 vCPUs (Intel Xeon).", "Together these used 7.3 vCPU-hours."]}}